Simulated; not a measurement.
{"material": "amorphous Si₆₉Mg₂₁Al₁₀ oxide", "family": "silicate glasses and oxynitrides", "design": {"base": "Si", "second": "Al", "second_percent": 10, "third": "Mg", "third_percent": 21, "fourth": null, "fourth_percent": 0, "nitrogen": 0}, "nominal_atomic_percent": {"Al": 3.65, "Mg": 7.66, "O": 63.5, "Si": 25.18}, "method": "One cell of this glass, which learned potentials quenched from the melt and DFT then relaxed. One cell's values scatter about the glass's. Springs kept the hot anions from pairing. So fast a quench leaves more disorder than a real glass has, and the composition may really crystallise or unmix. VASP then calculated the cells in r²SCAN+rVV10 at one k-point, without spin. A cell counts as relaxed if no force is over 0.15 eV/Å. A learned potential proposes how the ions follow a strain or a field, and directions in which it slides are pinned. That can leave one cell's modulus a fifth too high. The moduli are Voigt's averages, an upper bound. Neighbours are counted within 1.32 times the cation's usual distance to its three nearest anions, and their means are over the cations. The mean bond length averages each kind of bond's median. The formation energy is from the elements' crystals and molecules, whose runs had their own cutoff and k-meshes, with no correction. The electrons' responses are plain r²SCAN's. The spectrum is of independent electrons on a finer mesh, with the empty bands raised by HSE06's shift. Tauc's line is fitted where α is 30,000 to 200,000 per cm, and no gap is given where it ends well below the cells' lowest transitions. The index is at 633 nm, from ε∞ in a finite field, with that spectrum's dispersion.", "check_against_measurements": {"summary": "Against measurements on dense films and bulk glasses of oxides and oxynitrides, this method's mean error, and its root-mean-square error in a change, were: density 1% low and 5% (45 cases); Young's modulus 18% low and 21% (29 cases); index 1% high and 3% (34 cases); dielectric constant κ 3% low and 37% (76 cases); Tauc gap 13% low and 23% (31 cases, and 1 with no value). Over amorphous materials of all sorts, they were 1% high and 2% for 50 bond lengths, and 1% high and 13% for 53 coordination numbers. No formation energy or thermal conductivity was compared.", "properties": {"density": {"bar": "met", "least_change_taken_as_resolved": "12%"}, "Young's modulus": {"bar": "missed, with an error in a change of 21% (23% among films), against a bar of 11% and 64% for predicting no change", "least_change_taken_as_resolved": "26%"}, "refractive index": {"bar": "missed, with an error in a change of 4.1% among films, against a bar of 3.5% and 19% for predicting no change", "least_change_taken_as_resolved": "7%"}, "dielectric constant κ": {"bar": "missed, with an error in a change of 37% (45% among films), against a bar of 15% and 90% for predicting no change", "least_change_taken_as_resolved": "57%"}, "Tauc gap": {"bar": "missed, with an error in a change of 23%, against a bar of 9% and 39% for predicting no change", "least_change_taken_as_resolved": "26%"}, "mean bond length": {"bar": "missed, with an error in a change of 2.7% among films, against a bar of 2% and 22% for predicting no change", "least_change_taken_as_resolved": "4%"}, "mean coordination number": {"bar": "missed, with an error in a change of 13% (15% among films), against a bar of 10% and 69% for predicting no change", "least_change_taken_as_resolved": "17%"}}}, "atoms_in_the_cell": {"Al": 2, "Mg": 8, "O": 63, "Si": 26}, "density_g_per_cm3": 2.647, "youngs_modulus_gpa": 95.228, "mean_coordination": 4.306, "mean_bond_length_angstrom": 1.756, "formation_energy_ev_per_atom": -2.982, "static_dielectric_constant": 5.516, "refractive_index": 1.556, "tauc_gap_ev": 6.629, "bulk_modulus_gpa": 57.031, "shear_modulus_gpa": 38.973, "electronic_dielectric_constant": 2.391, "hse06_gap_between_levels_at_gamma_ev": 5.76, "failures": [], "structure_from_the_learned_potential": {"cubic_cell_side_angstrom": 10.781, "positions_angstrom": {"Al": [[2.165, 1.699, 3.72], [1.55, 9.626, 9.816]], "Mg": [[9.598, 0.993, 2.748], [4.45, 4.594, 3.411], [9.694, 8.978, 8.427], [10.661, 6.902, 5.531], [2.417, 9.974, 2.118], [6.706, 9.601, 7.7], [7.243, 8.385, 10.448], [4.357, 6.906, 1.458]], "O": [[2.798, 5.983, 3.904], [6.529, 1.456, 5.72], [5.515, 4.631, 5.074], [5.263, 4.82, 7.733], [0.477, 5.089, 2.658], [1.144, 1.245, 10.56], [1.017, 9.535, 0.728], [7.81, 1.201, 10.22], [2.651, 9.932, 6.302], [9.867, 2.379, 0.742], [5.511, 2.607, 2.996], [9.964, 2.072, 8.947], [3.812, 4.974, 1.396], [4.058, 7.978, 5.18], [1.78, 1.822, 5.461], [10.715, 7.431, 1.689], [2.895, 3.81, 7.002], [7.355, 4.063, 1.85], [3.175, 8.206, 2.638], [0.076, 10.251, 6.022], [3.546, 4.044, 9.632], [1.508, 8.176, 4.853], [8.508, 10.134, 7.123], [9.86, 5.292, 0.407], [7.37, 8.746, 3.263], [3.844, 7.619, 10.156], [9.672, 9.742, 2.234], [8.669, 6.094, 2.598], [2.946, 6.103, 8.131], [7.741, 1.507, 2.081], [5.361, 10.367, 2.85], [8.706, 5.738, 8.791], [5.431, 1.209, 0.963], [9.662, 8.038, 4.391], [4.204, 1.114, 4.338], [7.196, 6.245, 6.608], [5.841, 9.591, 9.509], [7.635, 8.057, 8.5], [1.681, 1.796, 8.051], [4.069, 1.56, 6.887], [0.663, 5.191, 5.217], [5.832, 6.035, 2.625], [9.383, 8.727, 10.494], [4.292, 8.51, 7.82], [0.645, 1.753, 2.525], [8.899, 10.624, 4.375], [3.156, 1.105, 2.196], [0.315, 10.425, 8.821], [7.453, 3.716, 6.667], [2.455, 3.547, 3.651], [1.391, 8.032, 9.121], [9.685, 7.4, 7.13], [5.295, 10.133, 6.186], [9.144, 1.684, 6.109], [1.666, 3.52, 0.73], [1.968, 5.891, 10.585], [7.292, 10.049, 1.03], [8.096, 3.703, 10.06], [1.653, 10.57, 3.846], [8.025, 2.909, 4.147], [3.21, 10.1, 9.779], [5.752, 8.208, 1.16], [7.39, 6.14, 0.321]], "Si": [[8.282, 6.819, 7.667], [7.215, 5.688, 1.961], [2.81, 4.545, 0.235], [8.943, 2.366, 10.159], [0.731, 2.27, 0.983], [4.74, 1.12, 2.582], [7.784, 2.489, 5.715], [5.0, 0.954, 5.729], [2.888, 7.587, 4.097], [10.342, 8.828, 0.996], [1.516, 4.853, 3.936], [9.342, 0.075, 5.973], [2.566, 2.245, 6.773], [6.272, 4.876, 6.431], [6.957, 0.818, 0.749], [8.902, 9.116, 3.612], [0.573, 1.237, 9.019], [6.329, 9.287, 2.155], [2.476, 6.905, 9.445], [4.022, 9.08, 6.353], [10.143, 5.938, 1.882], [1.42, 9.823, 5.238], [3.698, 4.654, 8.114], [4.349, 9.039, 9.397], [8.523, 5.241, 10.277], [7.104, 2.845, 2.826]]}}, "structure_relaxed_by_dft": {"cubic_cell_side_angstrom": 10.762, "positions_angstrom": {"Al": [[2.173, 1.687, 3.717], [1.54, 9.636, 9.811]], "Mg": [[9.581, 0.984, 2.743], [4.44, 4.576, 3.397], [9.683, 8.963, 8.421], [10.648, 6.878, 5.537], [2.421, 9.959, 2.108], [6.696, 9.593, 7.694], [7.234, 8.359, 10.432], [4.341, 6.887, 1.456]], "O": [[2.797, 5.966, 3.887], [6.522, 1.463, 5.7], [5.511, 4.611, 5.056], [5.255, 4.847, 7.713], [0.478, 5.056, 2.652], [1.138, 1.226, 10.541], [1.013, 9.524, 0.74], [7.806, 1.179, 10.196], [2.643, 9.907, 6.299], [9.848, 2.366, 0.744], [5.504, 2.601, 2.984], [9.95, 2.094, 8.923], [3.804, 4.961, 1.39], [4.054, 7.956, 5.174], [1.774, 1.816, 5.452], [10.712, 7.405, 1.685], [2.893, 3.818, 6.972], [7.348, 4.058, 1.842], [3.169, 8.193, 2.63], [0.074, 10.239, 6.012], [3.535, 4.048, 9.6], [1.501, 8.152, 4.843], [8.49, 10.123, 7.127], [9.841, 5.274, 0.4], [7.349, 8.716, 3.271], [3.832, 7.61, 10.144], [9.649, 9.714, 2.244], [8.655, 6.088, 2.592], [2.927, 6.111, 8.11], [7.728, 1.499, 2.074], [5.343, 10.342, 2.847], [8.683, 5.72, 8.763], [5.419, 1.2, 0.952], [9.649, 8.018, 4.403], [4.188, 1.116, 4.324], [7.192, 6.248, 6.569], [5.84, 9.589, 9.507], [7.613, 8.04, 8.487], [1.692, 1.803, 8.046], [4.067, 1.563, 6.876], [0.67, 5.171, 5.216], [5.813, 6.022, 2.627], [9.366, 8.712, 10.483], [4.301, 8.503, 7.814], [0.645, 1.741, 2.531], [8.865, 10.605, 4.378], [3.145, 1.105, 2.181], [0.307, 10.417, 8.799], [7.444, 3.721, 6.666], [2.467, 3.528, 3.64], [1.38, 8.04, 9.117], [9.682, 7.397, 7.129], [5.288, 10.12, 6.164], [9.139, 1.692, 6.105], [1.66, 3.504, 0.715], [1.951, 5.882, 10.566], [7.283, 10.019, 1.038], [8.064, 3.691, 10.044], [1.664, 10.545, 3.836], [8.02, 2.914, 4.138], [3.204, 10.092, 9.773], [5.736, 8.18, 1.154], [7.375, 6.135, 0.318]], "Si": [[8.27, 6.811, 7.644], [7.198, 5.683, 1.959], [2.799, 4.535, 0.228], [8.923, 2.361, 10.139], [0.733, 2.254, 0.987], [4.73, 1.119, 2.569], [7.78, 2.497, 5.708], [4.994, 0.959, 5.713], [2.882, 7.57, 4.088], [10.325, 8.808, 1.008], [1.52, 4.83, 3.931], [9.321, 0.079, 5.971], [2.563, 2.25, 6.759], [6.266, 4.88, 6.412], [6.945, 0.803, 0.741], [8.88, 9.092, 3.623], [0.571, 1.248, 8.997], [6.312, 9.256, 2.158], [2.458, 6.904, 9.432], [4.02, 9.063, 6.345], [10.13, 5.915, 1.878], [1.414, 9.8, 5.229], [3.69, 4.666, 8.087], [4.347, 9.033, 9.393], [8.501, 5.229, 10.251], [7.097, 2.84, 2.817]]}}, "run_times": ["melt and quench on the learned potential PET-MAD-S 1.6 (with VASP's single points, to correct its pressure), 6 runs (99 to 101 atoms): 4,930 to 8,057 s each on 4 vCPUs (AMD EPYC).", "r²SCAN+rVV10 relaxation in VASP, 6 runs (99 to 101 atoms): 221 to 764 s each on 16 vCPUs (AMD EPYC, Intel Xeon).", "r²SCAN response to a field in VASP, 4 runs (99 to 101 atoms): 721 to 1,322 s each on 16 vCPUs (AMD EPYC, Intel Xeon).", "r²SCAN response to a field in VASP (again, by damped steps, as the Born charges had missed their sum rule), 3 runs (99 to 101 atoms): 944 to 1,540 s each on 16 vCPUs (AMD EPYC, Intel Xeon).", "r²SCAN+rVV10 force constants in VASP, 4 runs (99 to 101 atoms): 443 to 1,266 s each on 16 vCPUs (AMD EPYC, Intel Xeon).", "r²SCAN+rVV10 elastic constants in VASP, 6 runs (99 to 101 atoms): 645 to 1,116 s each on 16 vCPUs (AMD EPYC, Intel Xeon).", "HSE06 levels in VASP, 4 runs (99 to 101 atoms): 113 to 170 s each on 16 vCPUs (AMD EPYC).", "r²SCAN optical spectrum in VASP, 4 runs (99 to 101 atoms): 531 to 1,001 s each on 16 vCPUs (AMD EPYC)."]}